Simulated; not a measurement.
{"formula": "YAm4N5", "space_group": "I4/m", "property": "band gap", "method": {"name": "HSE06, without phonons or spin–orbit coupling", "program": "dft"}, "notes": ["HSE06 exaggerates a metal's splitting of the spins, and can make a half-metal of one that really has no such gap, or no moments.", "The calculation keeps the crystal's symmetry, so it could miss a gap that needs orbitals or charges to order, or atoms to pair.", "The remaining notes are on the crystal's structure and ground state.", "Nearly all the compounds of Am from which the hull is built are copies of like elements' compounds, so a missing competing phase is likelier than usual.", "A partly filled 5f shell has several states in r²SCAN, and a calculation can end in one that is up to 0.1 eV per atom above the lowest, with another gap and another ranking of the magnetic orders. In our tests, r²SCAN's volumes for metals with moments on americium ran from 4 to 15% too large. In our tests against measurement, r²SCAN bound trivalent americium too weakly, by about 0.8 eV for each Am atom, and tetravalent by 0.4. So it can make americium divalent where it really isn't.", "The ground state's moments on americium are the spins alone, without the orbital moments that spin–orbit coupling brings. In trivalent americium, the usual kind, the orbital moment cancels the spin, so americium may really have no moment.", "DFT can miss strong correlation in the 5f bands of americium, so the real states at the Fermi level may be quite different.", "r²SCAN can give a metal moments that are too large, or that the real one lacks, and can choose the wrong order."], "caution": "Some of these results are doubtful; see the notes after them.", "structure": {"cell": {"a": 7.871, "c": 4.98}, "sites": [["Y", "2a", 0, 0, 0], ["Am", "8h", 0.2003, 0.4004, 0], ["N", "2b", 0, 0, 0.5], ["N", "8h", 0.1006, 0.7013, 0]], "relaxed_in": "r²SCAN", "starting_structure": "a guess, made by putting other elements into another crystal's structure, with its cell estimated from like compounds, by learned potentials and a fit to DFT's volumes"}, "values": {"band_gap_eV": 0.0, "gap_of_one_spin_eV": 1.87}, "ground_state": {"method": "r²SCAN", "program": "dft", "energy_above_hull_meV_per_atom": 18, "band_gap_eV": 0.0, "band_gap_with_spin_orbit_eV": 0.0, "magnetic_order": "ferromagnetic"}, "notes_on_the_results": {"notes": ["It is a half-metal in HSE06: the minority spin has a gap of 1.87 eV, with the Fermi level about 1.6 eV above the gap's lower edge.", "HSE06's state is the lower of two that were found with the d or f orbitals filled differently, by 9 meV per atom.", "In r²SCAN it is a half-metal too.", "The remaining notes are on the crystal's structure and ground state.", "Spin–orbit coupling takes the ground state's density of states at the Fermi level from 0.81 to 1.12 per eV per atom. So large a change may come from a sharp peak, and is then unreliable."], "on_the_method": {"known_error": "In our tests HSE06 and r²SCAN disagreed on which magnets are half-metals, as on Co₂MnSi and Co₂FeSi, and we have no test of one spin's gap against measurement."}}, "run_times": {"this_property": ["HSE06 single point with band energies (10 atoms, 6×6×6 k-mesh, bands at 9 k-points, spin-polarised): 14 min on 16 vCPUs (AMD EPYC).", "HSE06 single point with band energies, 3 runs (10 atoms, 6×6×6 k-mesh, bands at 9 k-points, spin-polarised): 5.3 to 16 min each on 32 vCPUs (Intel Xeon), summing to 29 min.", "PBEsol+U single point, 4 runs (10 atoms, 3×3×3 k-mesh, spin-polarised): 7 to 43 s each on 4 vCPUs (Intel Xeon), summing to 80 s.", "PBEsol+U search for the lowest filling of the orbitals (10 atoms, 3×3×3 k-mesh, spin-polarised, light settings): 36 s on 4 vCPUs (Intel Xeon).", "Together these used 19 vCPU-hours."]}}